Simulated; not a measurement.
{"formula": "BaPdSn3", "space_group": "I4mm", "property": "surface energy and work function", "of": {"face": "(0 0 1)", "terminations": ["Ba, with Sn at 0.99 Å beneath it as cut", "Pd, with 2 Sn at 1.12 Å beneath it as cut"]}, "method": {"name": "r²SCAN on a slab", "program": "dft", "known_error": "In our r²SCAN tests, work functions were 0.2 eV too low on average and up to 0.7 (37 faces of 16 crystals), and five elements' mean surface energies within 21% of measurement; compounds' are untested."}, "notes": ["The surface stress is rough: in our test on one face of a metal, it went from 0.8 to 1.9 N/m with the mesh and the thickness.", "The cut breaks 16.4 Ba–Pd (3.87 Å), 16.4 Ba–Sn (3.73 Å) and 4.1 Pd–Sn (2.67 Å) bonds per nm², for the two new faces together.", "The slab's two sides differ, so its energy and stress are their means, and any pair of numbers is in the order of the terminations.", "The slab is bare and stoichiometric. A learned potential (PET-OMat) chose its cut and starting positions, from which r²SCAN relaxed it, with its middle held. A reconstruction may have been missed, and no other thickness was tried.", "The values leave out spin–orbit coupling."], "values": {"mean_surface_energy_J_per_m2": 0.75, "work_function_eV": [2.09, 4.64], "mean_tensile_surface_stress_averaged_over_directions_N_per_m": -0.2, "outer_atoms_move_out_from_slab_middle_A": [{"Ba": -0.24}, {"Pd": -0.17}]}, "structure": {"cell": {"a": 4.934, "c": 11.221}, "sites": [["Ba", "2a", 0, 0, 0], ["Pd", "2a", 0, 0, 0.3501], ["Sn", "2a", 0, 0, 0.5879], ["Sn", "4b", 0, 0.5, 0.2503]], "relaxed_in": "r²SCAN", "starting_structure": "a calculated one from the Materials Project", "slab": {"atoms": 15, "thickness_A": 16.8, "surface_cell": {"a": 4.93, "b": 4.93, "gamma": 90.0}}}, "ground_state": {"method": "r²SCAN", "program": "dft", "energy_above_hull_meV_per_atom": 0, "magnetic_order": "none"}, "notes_on_the_results": {"notes": ["Another cut of this face gives 0.79 J/m², as the mean of its two sides."]}, "run_times": {"this_property": ["The learned potential PET-OMat, first guess at the structure, which DFT may not use (5 atoms): 9 s on 4 vCPUs (AMD EPYC).", "The learned potential PET-OMat, screening and relaxations of candidate slabs, 3 runs (at most 112 atoms): from 28 s (1 face) to 2.3 min (12 faces) on 16 vCPUs (AMD EPYC), summing to 3.2 min.", "r²SCAN relaxation in a fixed cell, 5 runs (cell with vacuum): from 40 s (15 atoms, 64 k-points, 4 steps) to 12 min (30 atoms, 24 k-points, 4 steps) on 16 vCPUs (AMD EPYC), summing to 23 min.", "r²SCAN single point, 6 runs: from 58 s (10 atoms, 768 k-points) to 3.9 min (30 atoms, 64 k-points, cell with vacuum) on 16 vCPUs (AMD EPYC), summing to 11 min.", "r²SCAN single point, 4 runs: from 1.9 min (15 atoms, 121 k-points, cell with vacuum) to 4.1 min (5 atoms, 1,584 k-points) on 4 vCPUs (AMD EPYC), summing to 11 min.", "Together these used 11 vCPU-hours.", "These runs were for 5 cuts of its faces together."]}}